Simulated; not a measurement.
{"formula": "Ba2PbUO6", "space_group": "Fm-3m", "property": "elastic stiffness", "method": {"name": "r²SCAN, from the stresses under small strains with the atoms relaxed, at 0 K", "program": "dft", "known_error": "In our tests of r²SCAN on semiconductors and insulators without moments, the bulk modulus was typically 6% from the measured one (167 crystals), and the shear modulus 4%, mostly too high (57)."}, "notes": ["The values leave out spin–orbit coupling.", "The remaining notes are on the crystal's structure and ground state.", "Where empty 5f levels set the gap, that in r²SCAN can be far narrower than a hybrid functional's, and we haven't tested it against measurement.", "With spin–orbit coupling a gap in r²SCAN is usually too narrow, so it needn't be nearer the real one than the gap without."], "caution": "Some of these results are doubtful; see the notes after them.", "structure": {"cell": {"a": 8.961}, "sites": [["Ba", "8c", 0.25, 0.25, 0.25], ["Pb", "4a", 0, 0, 0], ["U", "4b", 0.5, 0.5, 0.5], ["O", "24e", 0.2686, 0, 0]], "relaxed_in": "r²SCAN", "starting_structure": "a calculated one from the Materials Project"}, "values": {"bulk_modulus_GPa": null, "shear_modulus_GPa": null, "young_modulus_GPa": null, "poisson_ratio": null, "elastically_stable": null, "elastic_constants_GPa": null, "density_g_per_cm3": 7.53}, "ground_state": {"method": "r²SCAN", "program": "dft", "energy_above_hull_meV_per_atom": 115, "magnetic_order": "none"}, "notes_on_the_results": {"notes": ["A strain of about 1% moves atoms by up to 0.16 Å, too far for the stresses to be taken as linear in it, so there are no reliable elastic constants. The crystal is very soft along that motion, or unstable. Atoms of the site Ba move furthest, one of them roughly along b, under the strain ε₂ = +1%, ε₅ = −1.5%.", "A linear fit to the stresses all the same gives, in GPa, C₁₁ = 169, C₁₂ = 47.6, C₄₄ = −19.6 (atoms relaxed under strains of about 1%). By those the crystal would be mechanically unstable, but such a fit can't show that it is. These numbers may be far off, and don't count as results."]}, "run_times": {"this_property": ["r²SCAN relaxation in a fixed cell for the elastic constants, 2 runs (10 atoms, 5×5×5 k-mesh): 20 s (6 steps) and 21 s (7 steps) on 4 vCPUs (AMD EPYC)."]}}